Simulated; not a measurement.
{"formula": "La3Sn4", "space_group": "Cmcm", "property": "optical response and colour of a metal", "method": {"name": "r²SCAN", "program": "dft", "known_error": "In our tests on 21 metals, its reflectance near 633 nm missed the measured one by 4 percentage points in the median, but by 19 to 28 in copper, TiN and AuAl₂, and in an earlier test by 38 in VN."}, "notes": ["The spectrum is that of independent particles, without local fields or spin–orbit coupling. The free electrons' damping isn't calculated, but taken as 0.1 eV. The transitions between bands are smeared by 0.1 eV, and their lifetimes, which would smooth peaks and dips, are left out.", "A reflectance is a flat surface's at normal incidence, and the colour is that of its mirror reflection in daylight. They and ε are means over polarisations. The film is free-standing and has that mean ε, and the sunlight is AM1.5G. The sphere is far smaller than the wavelength, and a value for a range is a mean over photon energy. The dip is the lowest clear local minimum from 390 to 750 nm, and its place is only rough.", "r²SCAN misplaces the f levels of La, so the transitions from or to them are unreliable.", "The lowest plasmon is taken as the first energy at which ε₁ rises through zero with an ε₂ under 2, or under 5 if that zero is sharp. The strongest peak of energy loss can lie far higher. Over 8 eV ε₁ often grazes zero, so the plasmon can be many eV wide, and another zero could have counted. Its energy hasn't been tested against measurement."], "values": {"unscreened_plasma_energy_of_free_electrons_eV": 2.29, "least_unscreened_plasma_energy_over_polarisations_eV": 1.78, "polarisation_of_plasmon_and_onset": "along c", "lowest_plasmon_eV": 12.7, "interband_onset_eV": null, "reflectance_percent": {"450 nm": 48, "550 nm": 51, "633 nm": 52, "650 nm": 52}, "permittivity_at_633_nm": {"ε1": 3.5, "ε2": 21}, "dip_in_reflectance": {"wavelength_nm": 410, "reflectance_percent": 46}, "interband_ε2": {"0.5 eV": 26, "0.75 eV": 28, "1 eV": 30, "1.25 eV": 30, "1.5 eV": 27, "2 eV": 21, "3 eV": 14, "5 eV": 9.2}, "colour_CIELAB": {"L*": 77, "a*": 0, "b*": 3, "C*": 3}, "sunlight_absorbed_by_an_opaque_piece_percent": 47, "daylight_through_a_10_nm_film_percent": 24, "width_of_hyperbolic_range_eV": 0.0, "absorption_of_a_small_sphere_in_water_um2_per_um3": {"400 to 700 nm": 15, "700 to 1350 nm": 4.5}, "mean_interband_ε2_from_800_to_2500_nm": 28}, "structure": {"cell": {"a": 4.578, "b": 11.982, "c": 15.995}, "sites": [["La", "4c", 0, 0.0447, 0.25], ["La", "8f", 0, 0.3288, 0.097], ["Sn", "4a", 0, 0, 0], ["Sn", "4c", 0, 0.7737, 0.25], ["Sn", "8f", 0, 0.3829, 0.6077]], "relaxed_in": "r²SCAN", "starting_structure": "a calculated one from the Materials Project"}, "ground_state": {"method": "r²SCAN", "program": "dft", "energy_above_hull_meV_per_atom": 0, "magnetic_order": "none"}, "notes_on_the_results": {"notes": ["The free electrons' plasma energy is 2.29 eV (2.5 along a, 1.8 along b and 2.5 along c). The plasmon is given for light polarised along c, where the crystal conducts best. That polarisation's ε₁ first rises through zero at 0.32 eV, but with an ε₂ of 46 that is too damped to count as a plasmon. The lowest zero that is sharp, or has little loss, is the plasmon at 12.70 eV.", "Up to 8 eV, the mean ε₂ of the transitions between bands has a local peak of 30 at 1.2 eV. For light polarised along c, the ε₂ of the transitions between bands is already over 1 at 0.3 eV, the lowest energy that is looked at, so no onset is given. A clear window, in which it stays under 1 just above the plasmon, is looked for only where the plasmon lies under 5 eV.", "At 633 nm, by axis, ε is 7.1 + 20i along a, 3.6 + 22i along b and −0.28 + 21i along c. Depending on the polarisation, it reflects 50% along a, 52% along b and 55% along c, a contrast of 5 points.", "The absorption of a small sphere of it in water has no strong, clear peak between 0.5 and 5 eV, but rises to 59 μm² per μm³ by 5 eV. The sphere's plasmon needs ε₁ near −3.5 and a small ε₂.", "From 1.91 eV to 2.91 eV, ε₁ is negative for one polarisation and positive for another, and that is the widest of several such stretches. But to count as hyperbolic it has to be larger in size than ε₂ in both, and no such range is 0.05 eV wide. Within that stretch it comes nearest at 2.68 eV, where ε is 0.63 + 18i along a, 3.1 + 13i along b and −1.8 + 14i along c."]}, "run_times": {"this_property": ["r²SCAN single point with independent-particle optics (14 atoms, 180 k-points, 190 empty bands): 25 min on 16 vCPUs (Intel Xeon)."]}}